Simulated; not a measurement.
{"formula": "Zr2CoCuGe2", "space_group": "P3m1", "property": "relaxed structure and formation energy", "method": {"name": "r²SCAN", "program": "dft", "known_error": "On alloys and other crystals with few anions or none in our tests, it missed measured formation enthalpies by 0.05 eV per atom and volumes by 1.5% on average. Its competing phases and elements may have used any of our builds. Put on one zero, their energies agreed within 0.13 meV per atom in nine of ten, but about one magnetic run in fifty ended in another state."}, "notes": ["A learned potential took the relaxation's first steps, and DFT finished it. No distortion of lower symmetry was looked for, except any that an order of spins or orbitals brings, so the crystal may be unstable against one.", "The hull is built from a list of measured and predicted phases of these elements, in the same method. Most of those were relaxed by a learned potential and then loosely by DFT, which in a few left the potential's cell as it was.", "In our tests the cohesive energies of 22 transition metals missed by 0.4 eV per atom on average, and a compound carries its elements' errors in proportion.", "A label such as Zr1 counts that element's sites, in the structure's order.", "Our list of phases has no other structure of this formula, so none was compared.", "r²SCAN puts the magnetic metals Cr, Fe and Co too low in energy beside many of their compounds, so one that has been made can seem unstable, most of all where that element is among its competing phases. In our tests, the formation energies of CoSb, Co₂P, Zr₂Co, HfCo₂, FeGe, FeSi and Cr₃Si lay about 0.1 to 0.2 eV per atom above measured ones, but those of Pt's alloys with Cr or Fe (CrPt₃, FePt, FePt₃ and Fe₃Pt) lay about as far below."], "caution": "Some of these results are doubtful; see the notes after them.", "structure": {"cell": {"a": 4.109, "c": 6.583}, "sites": [["Zr", "1a", 0, 0, 0], ["Zr", "1a", 0, 0, 0.4824], ["Co", "1b", "1/3", "2/3", 0.155], ["Cu", "1c", "2/3", "1/3", 0.6763], ["Ge", "1b", "1/3", "2/3", 0.7625], ["Ge", "1c", "2/3", "1/3", 0.25]], "relaxed_in": "r²SCAN", "before_relaxation": {"source": "a calculated one, made by putting other elements into a structure from the Materials Project or the Crystallography Open Database and relaxing it with the learned potential PET-OMat", "space_group": "P3m1", "cell": {"a": 4.135, "c": 6.604}, "sites": [["Zr", "1a", 0, 0, 0], ["Zr", "1a", 0, 0, 0.4825], ["Co", "1b", "1/3", "2/3", 0.1635], ["Cu", "1c", "2/3", "1/3", 0.6853], ["Ge", "1b", "1/3", "2/3", 0.7693], ["Ge", "1c", "2/3", "1/3", 0.2538]]}}, "values": {"formation_energy_eV_per_atom": -0.649, "energy_above_hull_meV_per_atom": 14, "cohesive_energy_eV_per_atom": 5.28, "band_gap_eV": 0.0, "states_at_fermi_level_per_eV_per_atom": 0.11, "unenhanced_sommerfeld_coefficient_mJ_per_K2_per_mol_of_atoms": 0.26, "density_g_per_cm3": 7.77, "volume_Å3_per_atom": 16.04, "magnetic_order": "none", "dimensions_of_bonding": 3, "is_polar": true, "nearest_neighbours_Å": {"Cu–Ge": 2.44, "Co–Ge": 2.45, "Zr–Co": 2.58, "Zr–Cu": 2.69}, "neighbours": {"Zr1": "3 Co at 2.58 Å, 6 Ge (3 at 2.84 and 3 at 2.89 Å), 2 Zr at 3.18 and 3.41 Å and 3 Cu at 3.19 Å", "Zr2": "3 Cu at 2.69 Å, 6 Ge (3 at 2.82 and 3 at 3.00 Å), 2 Zr at 3.18 and 3.41 Å and 3 Co at 3.21 Å", "Co": "4 Ge (3 at 2.45 and 1 at 2.58 Å) and 6 Zr (3 at 2.58 and 3 at 3.21 Å)", "Cu": "4 Ge (3 at 2.44 and 1 at 2.81 Å) and 6 Zr (3 at 2.69 and 3 at 3.19 Å)", "Ge1": "3 Cu at 2.44 Å, 1 Co at 2.58 Å and 6 Zr (3 at 2.84 and 3 at 3.00 Å)", "Ge2": "3 Co at 2.45 Å, 1 Cu at 2.81 Å and 6 Zr (3 at 2.82 and 3 at 2.89 Å)"}, "shortest_distances_of_other_pairs_Å": {"Co–Cu": 3.94, "Ge–Ge": 3.99}, "lowest_mixture_of_other_formulas": [{"formula": "ZrCoGe", "space_group": "Pnma", "share_of_atoms": 0.5, "formation_energy_eV_per_atom": -0.682, "structure_is_from": "the Materials Project"}, {"formula": "ZrCuGe", "space_group": "I4/mmm", "share_of_atoms": 0.5, "formation_energy_eV_per_atom": -0.643, "structure_is_by_analogy": true}], "energy_above_that_mixture_meV_per_atom": 14}, "notes_on_the_results": {"notes": ["The states at the Fermi level are averaged over about 0.1 eV. Its bands overlap so little that this average may be what gives it most of them, so they and the Sommerfeld coefficient are only rough.", "The formation energy is relative to ω-Zr (lower in r²SCAN than its usual form), ferromagnetic fcc Co (lower in r²SCAN than its usual form), fcc Cu and diamond Ge.", "No lower state came from starting with parallel or opposed spins.", "It has no gap, as the valence and conduction bands overlap, by at least 0.13 eV.", "Its bands, in r²SCAN, touch or overlap only slightly, and that functional can close a real gap."]}, "run_times": {"relaxation_and_ground_state": ["The learned potential PET-OMat, first guess at the structure, which DFT may not use (6 atoms): 12 s on 4 vCPUs (AMD EPYC).", "r²SCAN single point, 9 runs: from 9 s (6 atoms, 450 k-points, light settings) to 32 s (12 atoms, 225 k-points, spin-polarised, light settings) on 4 vCPUs (AMD EPYC), summing to 2.6 min.", "r²SCAN single point, 2 runs (12 atoms, 288 k-points, spin-polarised, light settings): 40 to 41 s each on 16 vCPUs (AMD EPYC).", "r²SCAN relaxation (6 atoms, 450 k-points, 6 steps): 21 s on 4 vCPUs (AMD EPYC).", "r²SCAN single point with band energies, 3 runs (6 atoms, 576 k-points): from 13 s (bands at 9 k-points) to 23 s (bands at 258 k-points) on 4 vCPUs (AMD EPYC), summing to 50 s.", "r²SCAN single point with band energies (6 atoms, 576 k-points, bands at 977 k-points): 23 s on 16 vCPUs (AMD EPYC).", "Together these used 44 vCPU-minutes."]}}